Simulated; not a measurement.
{"material": "amorphous Si₆₆Al₂₆Ta₈ oxynitride with 35% N", "family": "silicate, aluminate and oxynitride glasses", "design": {"Al": 26, "Mg": 0, "Sr": 0, "La": 0, "Y": 0, "Sc": 0, "Ta": 8, "Ti": 0, "nitrogen": 35}, "nominal_atomic_percent": {"Si": 25.14, "Al": 9.9, "Ta": 3.05, "O": 40.24, "N": 21.67}, "method": "A learned potential (a NEP fitted to r²SCAN) cooled 16 melts of about 399 atoms from 3957 K at 7 K/ps in LAMMPS. Anions were kept from pairing in the melts, and any percentage of N in the name is of the anions. The densities and neighbours are the potential's, at 300 K, over the 16 that stayed amorphous. The mean coordination counts the anions around a cation, which lie within 2.4 Å of Al, 2.1 Å of Si and 2.6 Å of Ta, or 0.1 Å more for nitrogen. The neighbours are counted in the same way. The rest are means over small cells, which the potential quenched faster. r²SCAN in the DFT code relaxed the atoms without spin, in a cell whose volume the potential had set, and HSE06 was run on the result. A gap lies between a cell's highest filled and lowest empty levels at Γ, so tail and defect states count. The formation energy is from the elements' crystals and O₂ and N₂ molecules, with no correction. The quench is many orders of magnitude faster than any real melt's, and the glass has no hydrogen or pores, so a deposited film may be denser or lighter. This composition may crystallise, unmix or lose nitrogen when it is really melted.", "check_against_measurements": {"summary": "This method's density was compared with 56 measurements on bulk silicate, aluminate and oxynitride glasses, of which 23 were new after the potential's last refit. It was 4% low on average and 11% low at worst, in the only glass with Ta, and a change between two glasses was off by 3.7% (root mean square). Only one glass had Ti, and every one with nitrogen also had Mg, Sr, Sc, Y or La. The number density is the same quantity over the known mean mass, so it has the same errors. No deposited film was compared, and nor was any gap, formation energy or coordination number.", "properties": {"density": {"bar": "met", "least_change_taken_as_resolved": "8%"}, "number density": {"bar": "met", "least_change_taken_as_resolved": "8%"}}}, "density_g_per_cm3": {"mean": 3.222, "standard_error": 0.015}, "atoms_per_nm3": {"mean": 78.532, "standard_error": 0.327}, "mean_coordination": {"mean": 4.128, "standard_error": 0.007}, "formation_energy_ev_per_atom": {"mean": -2.214, "standard_error": 0.017}, "r2scan_gap_ev": {"mean": 2.956, "standard_error": 0.164}, "hse06_gap_ev": {"mean": 3.929, "standard_error": 0.163}, "each_glass_density_g_per_cm3": [3.252, 3.171, 3.279, 3.293, 3.205, 3.326, 3.161, 3.135, 3.3, 3.191, 3.273, 3.161, 3.263, 3.215, 3.158, 3.168], "neighbours": {"Al": {"O": {"number": 2.806, "distance_angstrom": 1.812}, "N": {"number": 1.374, "distance_angstrom": 1.899}}, "Si": {"O": {"number": 2.189, "distance_angstrom": 1.644}, "N": {"number": 1.812, "distance_angstrom": 1.732}}, "Ta": {"O": {"number": 2.68, "distance_angstrom": 2.006}, "N": {"number": 2.325, "distance_angstrom": 2.022}}}, "small_cells": {"asked": 6, "relaxed": 6, "with_hse06": 6, "whose_relaxation_ended_early": 0, "with_crystalline_order": 0}, "run_times": ["a learned potential's quench at 7 K/ps in LAMMPS, 4 melts to a run, 4 runs (399 atoms): 4,236 to 4,315 s each on 4 vCPUs (AMD EPYC).", "a learned potential's quench of 6 small cells in LAMMPS (79 atoms): 242 s on 4 vCPUs (AMD EPYC).", "r²SCAN relaxation, 6 runs (76 to 82 atoms): 21 to 52 s each on 16 vCPUs (AMD EPYC, Intel Xeon).", "r²SCAN single point, 6 runs (76 to 82 atoms): 8 to 11 s each on 16 vCPUs (AMD EPYC, Intel Xeon).", "HSE06 single point, 6 runs (76 to 82 atoms): 16 to 31 s each on 16 vCPUs (AMD EPYC, Intel Xeon)."]}